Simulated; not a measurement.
{"material": "amorphous In₉₂Mg₈ oxide", "nominal_atomic_percent": {"In": 37.4, "Mg": 3.25, "O": 59.35}, "how_its_cells_were_made": "The learned potential PET-MAD-S 1.6 cooled 6 melts of about 102 atoms (starting temperature 3000 to 3400 K) at 67 to 620 K/ps, with its pressure corrected to DFT's, to 45% of their starting temperature, and then to 300 K in a few ps. VASP, in r²SCAN+rVV10 without spin, then relaxed each glass's atoms and volume at 0 K. Springs kept the hot anions from pairing. So fast a quench leaves more disorder than a real glass has, and the composition may really crystallise or unmix.", "cell": "Number 3 of 6. One cell's values scatter about the glass's.", "atoms_in_the_cell": {"In": 38, "Mg": 4, "O": 61}, "structure": {"method": "A learned potential's quench, last relaxed in r²SCAN+rVV10 by our DFT code.", "cubic_cell_side_angstrom": 11.088, "positions_angstrom": {"In": [[2.12, 0.74, 8.72], [8.04, 10.5, 6.19], [1.63, 4.1, 8.04], [7.77, 2.08, 8.02], [6.64, 4.76, 10.07], [3.52, 5.99, 2.76], [8.91, 1.91, 0.72], [3.05, 0.1, 3.13], [7.02, 7.51, 7.44], [5.74, 2.85, 2.05], [10.19, 4.27, 10.27], [0.44, 3.5, 2.8], [8.45, 5.29, 1.71], [1.06, 1.06, 0.72], [6.36, 0.06, 3.25], [10.54, 2.34, 6.38], [4.24, 10.84, 0.24], [1.36, 6.2, 0.09], [6.51, 7.93, 1.74], [2.07, 9.54, 5.89], [10.57, 9.44, 7.57], [9.28, 7.42, 10.05], [4.97, 1.69, 6.05], [4.53, 7.44, 10.22], [3.23, 3.75, 0.27], [9.19, 4.97, 7.08], [6.77, 5.8, 4.49], [1.26, 6.1, 5.38], [9.23, 7.87, 4.46], [7.42, 10.21, 9.72], [1.5, 9.25, 10.53], [3.12, 3.05, 4.18], [10.42, 11.04, 3.87], [4.53, 4.99, 7.45], [0.93, 8.26, 3.01], [8.2, 2.57, 4.0], [4.92, 8.29, 4.96], [4.81, 10.34, 8.12]], "Mg": [[10.32, 1.3, 9.18], [9.11, 9.86, 1.51], [4.77, 2.27, 9.42], [1.4, 7.05, 8.26]], "O": [[9.43, 3.4, 8.5], [9.86, 9.57, 5.58], [1.38, 10.12, 4.01], [3.97, 1.21, 7.85], [5.57, 6.41, 6.14], [4.67, 9.97, 3.8], [8.02, 6.88, 3.05], [6.49, 0.53, 7.09], [6.93, 8.77, 5.62], [5.32, 6.93, 3.32], [10.94, 6.72, 4.0], [6.2, 3.38, 8.41], [1.09, 10.71, 7.23], [5.46, 6.1, 8.96], [2.32, 10.45, 1.2], [4.96, 8.81, 0.59], [7.04, 4.26, 3.16], [5.96, 8.75, 8.86], [1.27, 4.29, 0.92], [2.66, 7.4, 4.09], [9.54, 3.58, 2.47], [9.45, 0.79, 7.35], [10.74, 2.37, 10.85], [0.79, 2.23, 8.05], [2.51, 7.48, 9.77], [8.31, 6.17, 8.67], [5.32, 3.37, 0.03], [10.11, 9.13, 2.96], [5.68, 0.35, 9.89], [0.51, 11.05, 10.0], [6.01, 1.92, 4.27], [7.35, 9.69, 2.29], [3.94, 9.17, 6.59], [2.52, 5.77, 7.09], [3.43, 3.91, 9.09], [1.84, 4.66, 3.91], [8.35, 0.45, 4.37], [0.08, 4.51, 6.44], [8.48, 3.21, 6.02], [2.91, 1.69, 10.64], [10.21, 0.45, 1.69], [11.05, 8.23, 9.24], [4.26, 3.66, 5.88], [0.97, 7.97, 1.01], [10.03, 6.03, 0.35], [8.45, 0.97, 9.89], [8.44, 8.98, 11.02], [6.95, 6.31, 0.46], [0.58, 5.42, 9.28], [4.72, 0.89, 1.95], [0.87, 7.92, 6.58], [10.79, 1.98, 4.39], [3.49, 5.97, 0.67], [8.36, 6.41, 5.85], [3.19, 10.13, 9.54], [8.49, 9.23, 8.06], [4.04, 3.94, 2.52], [1.85, 1.94, 2.51], [8.24, 3.86, 0.03], [7.44, 1.65, 2.08], [3.2, 1.16, 4.95]]}}, "density": {"method": "The volume that VASP's r²SCAN+rVV10 gave after the learned potential's quench.", "known_error": "It was 4% from the measured density (root mean square) in 45 oxide glasses and dense films.", "g_per_cm3": 6.62}, "thermal_conductivity": {"method": "Calculated by the harmonic theory of Allen and Feldman, in r²SCAN+rVV10 without spin, by our plane-wave PAW DFT code. That relaxed the cell's atoms again at its volume, to 0.003 eV/Å, and found its force constants by perturbation theory, at 500 eV and Γ. They were interpolated to 4×4×4 wavevectors, with the long-ranged forces of the Born charges. A mode's diffusivity sums its couplings to the others by the heat flux, and we gave that sum's delta function a Gaussian's standard deviation of 1 meV, which is four spacings of the lower half of the modes. The modes have Bose–Einstein statistics, and the structure is frozen at every temperature. Anharmonicity, the long free paths of sound waves, any electrons' heat and a film's interfaces are left out.", "known_error": "It usually reads low, and it failed its check on films. For about 55 bulk oxide glasses at room temperature, it gave a median 0.8 of the measured value, and 0.65 to 1.1 for eight in ten. About a quarter of those were measured as diffusivities, which we multiplied by our own heat capacities. For 19 oxide and nitride films the median was 0.8 too, but that range was 0.5 to 1.6, and it predicted the changes between one laboratory's films no better than assuming none. In–Zn and In–Ga–Zn oxides read 0.45 to 0.75, and no oxide of Hf or Zr could be checked. Other temperatures are nearly unchecked, and the cold values can be much lower still, as Si₃N₄'s was at 100 K.", "at_300_k_w_per_m_k": 0.777, "along_x_y_and_z_at_300_k_w_per_m_k": [0.76, 0.824, 0.746], "by_temperature_w_per_m_k": {"100 K": 0.429, "150 K": 0.567, "200 K": 0.665, "250 K": 0.731, "300 K": 0.777, "400 K": 0.832, "500 K": 0.861, "600 K": 0.878}}, "dielectric_response": {"method": "Perturbation theory in r²SCAN+rVV10 by our DFT code, on a shifted 2×2×2 mesh, with the ions' part from the harmonic modes at Γ. One soft mode can dominate that part in a cell.", "known_error": "These weren't themselves checked against measurements. In 356 oxide cells both constants were a median 2% above those of a method in VASP, whose static constant erred by about 25% against measured oxides. That one was 1.6 to 1.8 times too high for five of nine films with much La or Zr, and only 0.4 to 0.6 of the four highest measured constants, those of Nb₂O₅, SrTa₂O₆, LaLuO₃ and a bismuth borate.", "electronic_dielectric_constant": 4.37, "static_dielectric_constant": 15.7, "mean_born_charges_e": {"In": 3.23, "Mg": 2.06, "O": -2.15}}, "notes_on_the_results": {"remarks": ["2 of the 6 melts showed Bragg peaks at first, and ended amorphous only when cooled again, faster."]}, "run_times": ["r²SCAN+rVV10 relaxation, perturbation theory with a field and Allen–Feldman sums in our DFT code (103 atoms): 593 s on 16 vCPUs (AMD EPYC)."]}